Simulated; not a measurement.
{"formula": "LiCaYBr6", "space_group": "P-31c", "property": "point defect", "of": {"defect": "Ca on Li's site"}, "method": {"name": "r²SCAN+rVV10 supercell at one k-point, searched from several starting structures in PBEsol, corrected for its size, and set against HSE06's band edges", "program": "VASP 6.6.1, with our DFT code for the band edges and the permittivity, and pydefect 0.10.1 for the correction"}, "notes": ["Charges from +1 to −1 were calculated, in a supercell of 54 atoms whose images lie 12.0 Å apart. There, at one mean-value k-point, away from Γ, VASP relaxed ten defect structures with PBEsol, and then, with r²SCAN+rVV10, the best at each charge that the defect held. A relaxation stops, often at its first step in the second functional, once it is predicted to gain under 4 meV more in the first or 8 meV in the second, and that gain is counted. One that runs out of steps may have up to 50 meV left. The size correction (after Kumagai and Oba) uses a static permittivity of 8.3 to 8.7 by axis.", "The remaining notes are on the crystal's structure and ground state.", "The gap of a halide in r²SCAN+rVV10 is typically 25 to 35% too narrow, by our tests."], "caution": "Some of these results are doubtful; see the notes after them.", "values": {"host_band_gap_eV": 5.22, "stable_charges": [1, 0], "further_charges_may_be_stable": true, "transition_levels": [{"charges": "+1/0", "above_valence_band_eV": 4.17, "below_conduction_band_eV": 1.05, "kind": "electron localised at the defect"}], "formation_energy_with_fermi_level_at_valence_band_top_eV": {"+1": -3.52, "0": 0.65, "-1": 6.13}, "formation_energy_with_fermi_level_in_mid_gap_eV": -0.91, "growth_for_these_energies": {"favours_the_defect": "most", "chemical_potentials_from_elements_at_0_K_eV": {"Ca": -1.56, "Li": -0.8}, "in_equilibrium_with": ["the phases into which the crystal would decompose, in its place", "solid LiBr from the Materials Project", "solid CaBr₂ from Alexandria", "solid YBr₃ (structure by analogy)", "solid Y₂Br₅ (structure by analogy)"]}, "opposite_growth": {"chemical_potentials_from_elements_at_0_K_eV": {"Ca": -4.74, "Li": -2.39}, "in_equilibrium_with": ["the phases into which the crystal would decompose, in its place", "Br₂ gas at 1000 K and 1 bar", "solid LiBr from the Materials Project", "solid CaBr₂ from Alexandria"], "adds_to_formation_energy_eV": 1.59}, "unpaired_electrons": {"+1": 0, "0": 1}, "capture_of_a_carrier": {"charge_before": 0, "captures": "hole", "zero_phonon_line_eV": 4.17, "relaxation_energy_eV": 0.75, "mean_phonon_energy_meV": 23, "huang_rhys_factor": 32.7, "classical_barrier_to_nonradiative_capture_eV": 3.93, "emission_peak_if_radiative_eV": 3.42, "emission_width_at_300_K_eV": 0.48}}, "structure": {"cell": {"a": 6.932, "c": 12.756}, "sites": [["Li", "2c", "1/3", "2/3", 0.25], ["Ca", "2b", 0, 0, 0], ["Y", "2d", "2/3", "1/3", 0.25], ["Br", "12i", 0.0074, 0.3499, 0.127]], "relaxed_in": "r²SCAN+rVV10", "starting_structure": "a calculated one from the Alexandria database"}, "ground_state": {"method": "r²SCAN+rVV10", "program": "our DFT code", "energy_above_hull_meV_per_atom": 9, "magnetic_order": "none"}, "notes_on_the_results": {"notes": ["Aligned by the mean electrostatic potential, HSE06's valence-band top lies 0.45 eV below r²SCAN+rVV10's, and its conduction-band bottom 0.31 eV above r²SCAN+rVV10's, whose gap is 4.46 eV with the supercell's settings. Unless it is said below, a deep level stays put while those edges move, so its depth changes by that edge's shift.", "At the level (+1/0) the electron is localised on a single Y (one with 6 Br neighbours). Its energy is taken from the orbital that it fills, in the distorted cell with that orbital empty, since r²SCAN would spread it out, and moves with the conduction-band bottom from r²SCAN to HSE06. It isn't known whether the defect can turn negative, since no starting structure put a second electron into the first one's distortion.", "At a charge of +1, it has 6 Br at 2.84 Å, where Li had 6 Br at 2.73 Å. At a charge of 0 the defect has the localised electron. 73% of its orbital is on one Y, with 11% on one Ca nearby. The Y's 6 bonds to Br, of 2.75 to 2.84 Å, lengthen by between 0.02 and 0.12 Å. The Y moves 0.18 Å relative to those neighbours.", "These energies put the crystal 9 meV per atom above its competing phases of other formulas, which is within the functional's error, so it is taken as level with them, which narrows the chemical potentials' range or fixes them.", "At a charge of 0 the defect can capture a hole from the valence-band top, which frees 4.17 eV. The atoms then move, by 4.5 amu^½ Å in mass-weighted distance, and give 0.75 eV to phonons, so the emission peaks at 3.42 eV. Of that relaxation, 0.27 eV is the correction for the cell's size, mostly for the ions' polarisation beyond it. The motion and its forces are only those within the cell. By the forces that set off that motion, the phonons' mean energy is 23 meV, and so the Huang–Rhys factor is 33. That makes the band 0.31 eV wide at half its height in the cold, and 0.48 eV at 300 K. The two states' parabolas cross 3.9 eV up, which is the classical barrier to capture without light. Any error in HSE06's gap passes into these energies. Stiff modes rule the phonons' mean energy, so the Huang–Rhys factor is a lower bound. The hole is taken from its band's edge, though by this method it first traps itself in this crystal, by 0.63 eV, which would lower the zero-phonon line by as much. In our tests in GaN, this method's emission peaks were 0.15 to 0.9 eV too low.", "By this method an electron also traps itself in the perfect crystal, by 0.31 eV, so no more than the rest of its depth binds it to the defect.", "Br₂ is taken as no richer than at 1000 K and 1 bar, and all else is at 0 K. With the Fermi level less than 3.52 eV above the valence-band top its energy is below zero, so it would form until it had pushed the Fermi level back.", "Only the nearest neighbours are listed, so longer bonds may be left out. HSE06 often makes so wide a gap too narrow, by a few tenths of an eV or, in the widest, by over 2 eV, so levels may lie further from one edge or both than is given, and one just inside the true gap may be missed. The edges' error also passes into the formation energies of charged states, and of those with a shallow or localised carrier."], "on_the_method": {"known_error": "This sort of defect wasn't checked systematically, but donors' levels deeper than 0.1 eV were 0.4 eV from measured ones on average, and anion vacancies' 0.6 eV; formation energies were 0.5 eV off for Schottky and Frenkel pairs, nearly all in halides, and a like calculation of neutral oxygen vacancies was 0.8 eV off."}}, "run_times": {"this_property": ["Our DFT code, r²SCAN single point, 2 runs (18 atoms): 13 s (32 k-points) and 17 s (75 k-points) on 4 vCPUs (Intel Xeon).", "Our DFT code, r²SCAN single point with band energies (18 atoms, 32 k-points, bands at 25 k-points): 7 s on 16 vCPUs (Intel Xeon).", "Our DFT code, r²SCAN single point with band energies, 2 runs (18 atoms): 18 s (48 k-points, bands at 4 k-points) and 19 s (32 k-points, bands at 9 k-points) on 4 vCPUs (Intel Xeon).", "Our DFT code, HSE06 single point (18 atoms, 12 k-points): 29 s on 16 vCPUs (Intel Xeon).", "Our DFT code, r²SCAN DFPT Γ-point phonons, permittivity and Born charges with their ground state (18 atoms, 32 k-points, further k-points of its own for the field's response): 39 s on 16 vCPUs (Intel Xeon).", "pydefect, finite-size charge corrections, 15 runs: 2 to 4 s each on 4 vCPUs, summing to 41 s.", "Its runs, timed or not, include those on the perfect crystal, and any on an element, but not those behind its hull of competing phases."]}}